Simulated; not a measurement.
{"formula": "PbTiO3", "space_group": "P4mm", "property": "a dopant's or impurity's charge states, levels and formation energy", "of": {"defect": "interstitial P"}, "series": ["Guests between the atoms in PbTiO3 (P4mm)", "P between the atoms in different crystals"], "results": {"r²SCAN": {"method": {"name": "r²SCAN supercell at one k-point, searched from several starting structures in PBEsol, with more supplied afterwards, corrected for its size, and set against HSE06's band edges, with the energies of the states that are stable or nearly so from a larger supercell of 115 atoms", "program": "VASP 6.6.1 for the supercells and the alignment of the band edges, and our DFT code for the host's permittivities, gap in HSE06 and competing phases, with our own scripts for the search, the relaxations and the size correction", "known_error": "As it's run here, against 10 measured levels of interstitials (all in Si or Ge), this method was 0.08 eV off on average, or 7% of the gap (18% at worst), where guessing mid-gap is 27% off. Any that it didn't find in the gap (2) count as at its edge. That passed our mark. The tests of the method as it's run here weren't blind: the calculation, and our rules for which values count, were refined after results on those cases had been seen, though nothing was fitted to them. Formation energies were checked only for 8 interstitial 3d metals in Si, and were 0.43 eV (16%) from measured ones on average, and mostly too low.", "formation_energies": "They are VASP's, all lowered by 0.06 eV, which is our DFT code's difference from it on single points at a charge of +3, each with its own elements. That is because VASP's PAW files here are lighter. At a charge of +5 the shifted energy still lies about 0.12 eV above our DFT code's."}, "values": {"host_band_gap_in_HSE06_eV": 3.06, "stable_charges": [5, 4, 3, -1, -3], "further_charges_may_be_stable": true, "transition_levels": [{"charges": "+5/+4", "above_valence_band_eV": 1.28, "below_conduction_band_eV": 1.78}, {"charges": "+4/+3", "above_valence_band_eV": 1.36, "below_conduction_band_eV": 1.7}, {"charges": "+3/-1", "above_valence_band_eV": 2.33, "below_conduction_band_eV": 0.73}, {"charges": "-1/-3", "above_valence_band_eV": 2.67, "below_conduction_band_eV": 0.39}], "formation_energy_with_fermi_level_at_valence_band_top_eV": {"+5": -3.14, "+4": -1.86, "+3": -0.51, "+1": 4.76, "0": 6.89, "-1": 8.79, "-3": 14.13}, "formation_energy_with_fermi_level_in_mid_gap_eV": 4.08, "growth_for_these_energies": {"favours_the_defect": "most", "chemical_potentials_from_elements_at_0_K_eV": {"P": -2.64}, "in_equilibrium_with": ["elemental Pb", "solid Pb₃(PO₄)₂ from the Materials Project", "solid PbTi₃O₇ from the Materials Project"]}, "unpaired_electrons": {"+5": 0, "+4": 1, "+3": 0, "-1": 0, "-3": 0}, "capture_of_a_carrier": {"charge_before": 4, "captures": "electron", "zero_phonon_line_eV": 1.7, "relaxation_energy_eV": 0.88, "mean_phonon_energy_meV": null, "huang_rhys_factor": null, "classical_barrier_to_nonradiative_capture_eV": 0.19, "emission_peak_if_radiative_eV": 0.82, "emission_width_at_300_K_eV": null}}, "bader_charges": {"method": "Bader's partition of r²SCAN's density in our DFT code, on VASP's structures and spins, in units of e. They are usually much smaller than formal charges.", "by_the_cell's_charge": {"+5": {"guest": 3.29, "nearest_neighbours": [{"element": "O", "count": 4, "mean_charge": -1.44, "in_the_perfect_crystal": -1.27}]}, "+4": {"guest": 2.98, "nearest_neighbours": [{"element": "O", "count": 4, "mean_charge": -1.44, "in_the_perfect_crystal": -1.27}]}, "+3": {"guest": 2.52, "nearest_neighbours": [{"element": "O", "count": 4, "mean_charge": -1.43, "in_the_perfect_crystal": -1.27}]}, "−1": {"guest": -0.05, "nearest_neighbours": [{"element": "O", "count": 1, "mean_charge": -1.38, "in_the_perfect_crystal": -1.18}]}, "−3": {"guest": -1.11, "nearest_neighbours": [{"element": "Pb", "count": 4, "mean_charge": 1.28, "in_the_perfect_crystal": 1.43}, {"element": "Ti", "count": 2, "mean_charge": 2.18, "in_the_perfect_crystal": 2.28}, {"element": "O", "count": 1, "mean_charge": -1.2, "in_the_perfect_crystal": -1.18}]}}}, "second_code": {"method": "Our DFT code repeated the stable states in r²SCAN as single points on VASP's structures and spins, with its own PAW files and its own energies of the elements. It then searched each for a lower electronic state, with the spin free and the atoms held. The structures, the band edges, any change in a larger supercell and any hydrogen-like estimate are taken from the first calculation, so those aren't checked.", "levels_above_valence_band": {"(+5/+4)": {"VASP_eV": 1.28, "dft_eV": 1.37, "difference_as_percent_of_the_gap": 3.2}, "(+4/+3)": {"VASP_eV": 1.36, "dft_eV": 1.38, "difference_as_percent_of_the_gap": 0.7}, "(+3/−1)": {"VASP_eV": 2.33, "dft_eV": 2.35, "difference_as_percent_of_the_gap": 0.8}}, "formation_energy_from_the_elements_in_mid_gap": {"VASP_eV": 1.49, "dft_eV": 1.44, "difference_as_percent": -3.7}, "search_by_charge": {"+5": "It found no state more than 0.05 eV lower.", "+4": "It found no state more than 0.05 eV lower.", "+3": "It found no state more than 0.05 eV lower.", "−1": "It found no state more than 0.05 eV lower.", "−3": "It found no state more than 0.05 eV lower."}}, "g0w0": {"method": "Our DFT code ran G₀W₀ from r²SCAN, without spin–orbit coupling, on the host's own cell, with a k-mesh of 4×4×3, and on the defect's closed shells, with the supercell's 60 sites and one k-point. A closed shell's quasiparticle gives the level with the atoms held, and our own code corrects that for the cell's size, taking its charge as a point. VASP's energy of the relaxation that follows is added where an electron leaves, and subtracted where one arrives. A level that takes several electrons at once is the mean of its steps. These levels weren't converged in the cell's size or checked against measurements, and a d or f level can depend strongly on the functional from which G₀W₀ starts.", "host's_gap_eV": 3.33, "levels": {"(+5/+4)": {"r²SCAN's_level_as_percent_of_HSE06's_gap": 42, "G₀W₀'s_level_above_its_valence_band_eV": 1.61, "as_percent_of_its_gap": 49, "steps": [{"from_charge": 5, "to_charge": 4, "G₀W₀'s_level_with_the_atoms_held_eV": 2.56, "r²SCAN's_relaxation_energy_eV": 0.98, "change_in_a_larger_supercell_eV": 0.03}]}, "(+4/+3)": {"r²SCAN's_level_as_percent_of_HSE06's_gap": 44, "G₀W₀'s_level_above_its_valence_band_eV": 1.38, "as_percent_of_its_gap": 42, "steps": [{"from_charge": 3, "to_charge": 4, "G₀W₀'s_level_with_the_atoms_held_eV": 0.63, "r²SCAN's_relaxation_energy_eV": 0.74, "change_in_a_larger_supercell_eV": 0.01}]}}}}, "HSE06": {"method": {"name": "HSE06 supercell at one k-point, with the atoms relaxed from where r²SCAN left them after a search in PBEsol, and from the structures that were supplied afterwards, and corrected for its size, with r²SCAN's changes of energy in a larger supercell of 115 atoms", "program": "Our DFT code, after the semilocal runs in VASP 6.6.1, with our own scripts for the search, the relaxations and the size correction", "known_error": "As it's run here, against 9 measured levels of interstitials (all in Si or Ge), this method was 0.13 eV off on average, or 12% of the gap (28% at worst), where guessing mid-gap is 26% off. Any that it didn't find in the gap (2) count as at its edge. That missed our pass mark, since it lacked over a fifth of the levels. It gave no value for 1 more. The tests of the method as it's run here weren't blind: the calculation, and our rules for which values count, were refined after results on those cases had been seen, though nothing was fitted to them."}, "values": {"host_band_gap_eV": 3.12, "stable_charges": [5, 3, -1, -3], "further_charges_may_be_stable": true, "transition_levels": [{"charges": "+5/+3", "above_valence_band_eV": 1.36, "below_conduction_band_eV": 1.75}, {"charges": "+3/-1", "above_valence_band_eV": 2.49, "below_conduction_band_eV": 0.63}, {"charges": "-1/-3", "above_valence_band_eV": 2.78, "below_conduction_band_eV": 0.34}]}}, "DD-RSH-CAM": {"method": {"name": "DD-RSH-CAM supercell at one k-point, with the atoms relaxed from where r²SCAN left them after a search in PBEsol, and from the structures that were supplied afterwards, and corrected for its size, with r²SCAN's changes of energy in a larger supercell of 115 atoms", "program": "Our DFT code, after the semilocal runs in VASP 6.6.1, with our own scripts for the search, the relaxations and the size correction", "known_error": "As it's run here, against 9 measured levels of interstitials (all in Si or Ge), this method was 0.23 eV off on average, or 20% of the gap (54% at worst), and mostly too high, where guessing mid-gap is 26% off. Any that it didn't find in the gap (2) count as at its edge. That missed our pass mark, since it lacked over a fifth of the levels. It gave no value for 1 more. The tests of the method as it's run here weren't blind: the calculation, and our rules for which values count, were refined after results on those cases had been seen, though nothing was fitted to them."}, "values": {"host_band_gap_eV": 3.86, "stable_charges": [5, 3, 2, -1, -2, -3], "further_charges_may_be_stable": true, "transition_levels": [{"charges": "+5/+3", "above_valence_band_eV": 1.69, "below_conduction_band_eV": 2.17}, {"charges": "+3/+2", "above_valence_band_eV": 2.63, "below_conduction_band_eV": 1.23}, {"charges": "+2/-1", "above_valence_band_eV": 2.85, "below_conduction_band_eV": 1.01}, {"charges": "-1/-2", "above_valence_band_eV": 2.94, "below_conduction_band_eV": 0.92}, {"charges": "-2/-3", "above_valence_band_eV": 3.21, "below_conduction_band_eV": 0.65}]}}}, "agreement": "The functionals r²SCAN, HSE06 and DD-RSH-CAM agree that this defect can turn positive (a donor level) or negative (an acceptor level), but not on its charges: in r²SCAN it is stable at a charge of +5, +4, +3, −1 and −3; in HSE06 at +5, +3, −1 and −3; in DD-RSH-CAM at +5, +3, +2, −1, −2 and −3. A level counts here however deep it is, and needn't dope the crystal. Further charges may be stable in each. Of the levels that can be compared, (+3/−1) differs most: r²SCAN and HSE06 put it 76% and 80% of the way up their gaps, and differ by 4% of the gap. These results aren't independent: they share the structures that were supplied, the hybrids otherwise start from r²SCAN's structures and spins, or from each other's, and try no other charge, and r²SCAN takes HSE06's band edges.", "formation_energy_from_the_elements_in_mid_gap": {"about": "The guest comes from its element at 0 K, and any atom that it replaces returns to its own, so no compound limits their chemical potentials. The Fermi level is in the middle of HSE06's gap, and each method has its own lowest charge there. The elements have r²SCAN's structures and magnetic orders in each method, but for weak moments and moves worth under 0.05 eV, and any change that r²SCAN found in a larger supercell is added in each, unless the notes on HSE06 say otherwise. Unless it's noted otherwise, the r²SCAN and rev-vdW-DF2 values are VASP's, shifted by our DFT code's difference from it on single points in r²SCAN. The HSE06 value comes from the same code and supercells as its levels, with no dispersion forces. The rev-vdW-DF2 value comes from single points in VASP on r²SCAN's structures and spins, at each charge within 0.5 eV of the lowest in r²SCAN. HSE06's and rev-vdW-DF2's formation energies haven't been checked against measurements.", "r²SCAN": {"program": "VASP, shifted towards our DFT code", "charge": 3, "energy_eV": 1.44}, "HSE06": {"program": "our DFT code", "charge": 3, "energy_eV": 1.09, "by_charge_with_fermi_level_at_valence_band_top_eV": {"+5": -6.31, "+3": -3.58, "−1": 6.37, "−3": 11.93}}, "rev-vdW-DF2": {"program": "VASP, shifted towards our DFT code", "charge": 3, "energy_eV": 1.55}, "agreement": {"on_the_sign": "they agree", "spread_eV": 0.46, "spread_as_percent_of_the_mean_size": 34}}, "explaining_quantities": {"about": "These are for the first supercell, and the charges that came out stable, except those whose energy is only an estimate. Each functional relaxes from the last one's structure, and stops once it's predicted to gain under 8 meV more (16 in r²SCAN, after its first step), so distances may be a few hundredths of an Å off its own minimum, or still the last one's. One k-point can split bonds that should be equal, by as much as 6% for a soft centre in a narrow gap, and so a splitting of that size doesn't show a real distortion. A guest's move off its site may be false too. Orbitals are Kohn–Sham ones at the supercell's one k-point, which misses the band edges, and count from that functional's own valence-band top with no correction for the cell's charge, so they aren't transition levels. The nearest atoms needn't all be bonded.", "host_band_edges_on_r²SCAN's_structure_with_the_mean_potentials_aligned": {"r²SCAN": {"valence_band_top_eV": 0.0, "conduction_band_bottom_eV": 2.14}, "HSE06": {"valence_band_top_eV": -0.37, "conduction_band_bottom_eV": 2.69}}, "host_static_permittivity_in_r²SCAN_principal_values": [16.8, 52.2, 52.2], "r²SCAN": {"moments_and_shares": "within VASP's atomic spheres", "by_charge": {"+5": {"nearest_atoms_Å": {"O": [1.62, 1.62, 1.62, 1.62]}, "largest_move_of_a_host_atom_Å": 0.98, "the_cell's_moment_μB": 0, "highest_filled_orbital": {"eV": -0.6, "percent_on_the_guest": 0}, "lowest_empty_orbital": {"eV": 2.0, "percent_on_the_guest": 19}}, "+4": {"nearest_atoms_Å": {"O": [1.64, 1.65, 1.65, 1.65]}, "largest_move_of_a_host_atom_Å": 1.13, "the_cell's_moment_μB": 1, "moment_on_the_guest_μB": 0.2, "highest_filled_orbital": {"eV": 0.69, "percent_on_the_guest": 18}, "lowest_empty_orbital": {"eV": 1.89, "percent_on_the_guest": 19}}, "+3": {"nearest_atoms_Å": {"O": [1.69, 1.7, 1.71, 1.71]}, "largest_move_of_a_host_atom_Å": 1.13, "the_cell's_moment_μB": 0, "highest_filled_orbital": {"eV": 0.93, "percent_on_the_guest": 19}, "lowest_empty_orbital": {"eV": 2.1, "percent_on_the_guest": 0}}, "-1": {"nearest_atoms_Å": {"O": [1.67], "Ti": [2.38, 2.65], "Pb": [2.71]}, "largest_move_of_a_host_atom_Å": 1.41, "the_cell's_moment_μB": 0, "highest_filled_orbital": {"eV": 1.13, "percent_on_the_guest": 29}, "lowest_empty_orbital": {"eV": 2.16, "percent_on_the_guest": 0}}, "-3": {"nearest_atoms_Å": {"Ti": [2.38, 2.65], "O": [2.53, 2.96, 2.97], "Pb": [2.6, 2.7, 2.83, 2.87]}, "largest_move_of_a_host_atom_Å": 2.1, "the_cell's_moment_μB": 0, "highest_filled_orbital": {"eV": 1.15, "percent_on_the_guest": 30}, "lowest_empty_orbital": {"eV": 2.17, "percent_on_the_guest": 0}}}}, "HSE06": {"moments_and_shares": "Hirshfeld's and Voronoi's, in our DFT code", "by_charge": {"+5": {"nearest_atoms_Å": {"O": [1.62, 1.62, 1.62, 1.62]}, "largest_move_of_a_host_atom_Å": 0.99, "the_cell's_moment_μB": 0, "highest_filled_orbital": {"eV": -0.66, "percent_on_the_guest": 0}, "lowest_empty_orbital": {"eV": 2.84, "percent_on_the_guest": 24}}, "+3": {"nearest_atoms_Å": {"O": [1.68, 1.69, 1.7, 1.71]}, "largest_move_of_a_host_atom_Å": 1.13, "the_cell's_moment_μB": 0, "highest_filled_orbital": {"eV": 1.04, "percent_on_the_guest": 24}, "lowest_empty_orbital": {"eV": 3.13, "percent_on_the_guest": 0}}, "-1": {"nearest_atoms_Å": {"O": [1.65], "Ti": [2.37, 2.67], "Pb": [2.71]}, "largest_move_of_a_host_atom_Å": 1.38, "the_cell's_moment_μB": 0, "highest_filled_orbital": {"eV": 1.25, "percent_on_the_guest": 38}, "lowest_empty_orbital": {"eV": 3.13, "percent_on_the_guest": 0}}, "-3": {"nearest_atoms_Å": {"Ti": [2.37, 2.66], "O": [2.54, 2.95], "Pb": [2.6, 2.69, 2.83, 2.86]}, "largest_move_of_a_host_atom_Å": 2.09, "the_cell's_moment_μB": 0, "highest_filled_orbital": {"eV": 1.22, "percent_on_the_guest": 40}, "lowest_empty_orbital": {"eV": 3.13, "percent_on_the_guest": 0}}}}, "DD-RSH-CAM": {"moments_and_shares": "Hirshfeld's and Voronoi's, in our DFT code", "by_charge": {"+5": {"nearest_atoms_Å": {"O": [1.61, 1.61, 1.61, 1.61]}, "largest_move_of_a_host_atom_Å": 1.01, "the_cell's_moment_μB": 0, "highest_filled_orbital": {"eV": -0.65, "percent_on_the_guest": 0}, "lowest_empty_orbital": {"eV": 3.47, "percent_on_the_guest": 24}}, "+3": {"nearest_atoms_Å": {"O": [1.67, 1.68, 1.69, 1.69]}, "largest_move_of_a_host_atom_Å": 1.12, "the_cell's_moment_μB": 0, "highest_filled_orbital": {"eV": 1.13, "percent_on_the_guest": 24}, "lowest_empty_orbital": {"eV": 3.87, "percent_on_the_guest": 0}}, "+2": {"nearest_atoms_Å": {"O": [1.67, 1.67, 1.69, 1.69]}, "largest_move_of_a_host_atom_Å": 1.12, "the_cell's_moment_μB": 1, "moment_on_the_guest_μB": 0.01, "highest_filled_orbital": {"eV": 1.15, "percent_on_the_guest": 15}, "lowest_empty_orbital": {"eV": 3.89, "percent_on_the_guest": 0}}, "-1": {"nearest_atoms_Å": {"O": [1.63], "Ti": [2.38, 2.66], "Pb": [2.73]}, "largest_move_of_a_host_atom_Å": 1.34, "the_cell's_moment_μB": 0, "highest_filled_orbital": {"eV": 1.41, "percent_on_the_guest": 39}, "lowest_empty_orbital": {"eV": 3.87, "percent_on_the_guest": 0}}, "-2": {"nearest_atoms_Å": {"O": [1.63], "Ti": [2.39, 2.71], "Pb": [2.69]}, "largest_move_of_a_host_atom_Å": 1.32, "the_cell's_moment_μB": 1, "moment_on_the_guest_μB": 0.0, "highest_filled_orbital": {"eV": 1.33, "percent_on_the_guest": 33}, "lowest_empty_orbital": {"eV": 4.03, "percent_on_the_guest": 0}}, "-3": {"nearest_atoms_Å": {"Ti": [2.37, 2.67], "O": [2.53, 2.95], "Pb": [2.63, 2.69, 2.82, 2.83]}, "largest_move_of_a_host_atom_Å": 2.08, "the_cell's_moment_μB": 0, "highest_filled_orbital": {"eV": 1.27, "percent_on_the_guest": 41}, "lowest_empty_orbital": {"eV": 3.86, "percent_on_the_guest": 0}}}}}, "structure": {"host": {"relaxed_in": "r²SCAN", "relaxed_by": "our DFT code", "cell": {"a": 3.842, "c": 4.483}, "sites": [["Pb", "1a", 0, 0, 0], ["Ti", "1b", 0.5, 0.5, 0.4515], ["O", "1b", 0.5, 0.5, 0.8398], ["O", "2c", 0.5, 0, 0.3487]], "starting_structure": "a measured one from the Crystallography Open Database"}, "defect_in_r²SCAN": {"supercell_vectors_Å": [[7.685, -3.842, 4.483], [3.842, 7.685, -4.483], [-3.842, 7.685, 4.483]], "the_16_nearest_atoms_from_the_guest_by_charge_Å": {"+5": [["O", 1.6, 0.0, -0.2], ["O", 0.0, 1.61, -0.19], ["O", 0.0, -1.6, -0.21], ["O", -1.6, 0.0, -0.21], ["Pb", -0.01, -0.02, 2.69], ["Ti", -2.05, -2.04, 0.08], ["Ti", 2.05, 2.04, 0.11], ["Ti", -2.06, 2.04, 0.09], ["Ti", 2.05, -2.04, 0.05], ["Pb", -0.01, 0.03, -2.97], ["O", 2.01, 1.98, 1.86], ["O", 2.0, -2.04, 1.81], ["O", -2.01, -2.01, 1.83], ["O", -2.02, 2.01, 1.84], ["O", 1.9, -1.89, -2.65], ["O", 1.91, 1.9, -2.67]], "+4": [["O", 1.61, 0.0, 0.28], ["O", -1.62, 0.0, 0.28], ["O", -0.01, 1.63, 0.27], ["O", 0.0, -1.63, 0.25], ["Pb", -0.04, 0.01, -2.63], ["Ti", 2.02, -2.02, 0.62], ["Ti", -2.03, 2.0, 0.65], ["Ti", 2.02, 2.01, 0.69], ["Ti", -2.02, -2.02, 0.64], ["Pb", -0.03, -0.05, 3.15], ["O", 1.87, -1.84, -2.26], ["O", -1.84, -1.84, -2.32], ["O", 1.88, 1.88, -2.27], ["O", -1.84, 1.91, -2.31], ["O", 1.97, 1.94, 2.44], ["O", -2.01, 2.01, 2.4]], "+3": [["O", 1.62, 0.0, 0.47], ["O", -1.63, 0.0, 0.48], ["O", 0.01, -1.65, 0.43], ["O", -0.01, 1.66, 0.43], ["Pb", -0.02, 0.04, -2.55], ["Ti", 2.01, -2.0, 0.76], ["Ti", -2.0, -2.01, 0.77], ["Ti", 2.0, 2.0, 0.82], ["Ti", -2.01, 2.01, 0.78], ["Pb", -0.02, -0.03, 3.21], ["O", 1.87, -1.79, -2.21], ["O", -1.81, -1.8, -2.28], ["O", 1.89, 1.91, -2.22], ["O", -1.84, 1.92, -2.27], ["O", 1.96, 1.95, 2.57], ["O", -2.02, 2.06, 2.53]], "-1": [["O", 0.07, 1.47, -0.77], ["Ti", 0.01, 0.37, -2.35], ["Ti", 0.03, 0.17, 2.64], ["Pb", 2.03, -1.73, 0.48], ["Pb", -2.06, -1.75, 0.49], ["O", 0.07, -1.74, 2.24], ["Pb", -1.98, 2.12, 0.62], ["Pb", 2.07, 2.13, 0.6], ["O", 0.02, 2.11, 2.21], ["O", -1.94, 0.13, 2.41], ["O", 0.03, -1.73, -2.58], ["O", 2.01, 0.21, 2.37], ["O", -1.91, 0.27, -2.54], ["O", 1.95, 0.27, -2.53], ["O", 0.05, -3.46, -0.21], ["O", 0.02, 2.31, -2.95]], "-3": [["Ti", 0.0, 0.72, -2.26], ["O", -0.06, 2.31, -1.02], ["Pb", 1.95, -1.68, 0.35], ["Ti", 0.04, 0.3, 2.64], ["Pb", -2.04, -1.7, 0.45], ["Pb", 1.86, 2.08, 0.48], ["Pb", -1.85, 2.13, 0.54], ["O", 0.02, -1.62, 2.48], ["O", 0.0, -1.52, -2.55], ["O", -1.93, 0.34, 2.38], ["O", 1.98, 0.36, 2.36], ["O", 0.01, 2.3, 2.19], ["O", 1.91, 0.53, -2.56], ["O", -1.9, 0.5, -2.6], ["O", 0.05, -3.33, -0.28], ["O", -3.71, 0.28, -0.24]]}}}, "notes": {"on all the methods": ["Charges from +5 to −3 were calculated, in a supercell of 60 atoms whose images lie 9.7 Å apart. There, at one mean-value k-point, away from Γ, VASP relaxed 106 defect structures with PBEsol, and then, with r²SCAN, the best at each charge that the defect held. A relaxation stops, often at its first step in the second functional, once it is predicted to gain under 4 meV more in the first or 8 meV in the second (16 after its first step), and that gain is counted. One that runs out of steps may have up to 50 meV left. The size correction (after Kumagai and Oba) uses a static permittivity of 17 to 52 by axis. Of the structures in PBEsol, 60 began from random places, at charges of +5, +4, +3, 0 and −1, and twelve of these came to no usable end. Where PBEsol left other forms near the best there, the lowest few were relaxed in r²SCAN too. Last, five in PBEsol began from the best structure of a nearby charge. That stage, with its finds carried to nearby charges, lowered the first supercell's own state by 0.23 eV at +4 and 0.41 eV at +3. After all that, two more structures were supplied, since other runs of ours suggested a lower state or a further stable charge. At −2 and −3 there were two that we had reached by relaxations, at this charge or others, from a structure that our searches by DFT had found for another guest in this crystal. Each was relaxed in r²SCAN in the first supercell and, if it was sound there, in the larger one, which decides. At −3 it gave the only state that the defect holds by itself in r²SCAN. At −2 it came to no usable end in r²SCAN. Each form that we had reached so was also tried in PBEsol at any nearby charge where it seemed promising, and only the best were supplied.", "But for what was supplied, only its likeliest places and some random ones were calculated, so a lower one may have been missed.", "A guest that takes a host atom's site, and leaves that atom between the others, can count as this defect too, but the search often misses such forms. The values aren't compared with those of the two as separate defects, which may cost less.", "At a charge of −3 it has in effect taken one O's site in the first supercell, so the atom without a site is the host's.", "Only the nearest neighbours are listed, so longer bonds may be left out.", "Every value leaves out spin–orbit coupling, which in r²SCAN narrows the host's gap by 0.02 eV (1%).", "The host was relaxed with its symmetry kept. On a coarser k-mesh that both codes took, VASP's gap with the supercell's PAW files differs from our DFT code's in HSE06 by −0.065 eV (−2.1%), and in DD-RSH-CAM by −0.062 eV (−1.7%). The conduction-band bottom is set by our DFT code's gap, so depths below it from VASP's cells would change by as much against VASP's own.", "DD-RSH-CAM's share of exact exchange comes from the electronic permittivity in r²SCAN, and wasn't made self-consistent. Fitted to the screening in the random-phase approximation on r²SCAN's bands, its inverse range is 1.40 Å⁻¹.", "The search can still miss a lower structure. In 91 settled defects of a random sample, twelve further random starting structures at each charge that they held lowered the least energy at some Fermi level by over 0.1 eV in 11, in r²SCAN's first supercell. The median of those falls was 0.4 eV (17% of the gap), and the largest 1.9 eV. Counting unstable charges too, 27 of 424 states fell by over 0.1 eV. This record's values include no such further random structures.", "At a charge of +4 and +3, the stage with random starts replaced the search's earlier state, for a gain of under 0.5 eV. That earlier state didn't go on to any larger supercell or hybrid, where it could be the lower. ", "To scale any error here, 0.1 eV is 3.3% of this crystal's gap in HSE06. The tests and other runs of ours that the methods' notes cite mostly used earlier builds of the programs."], "on r²SCAN": ["Aligned by the mean electrostatic potential, HSE06's valence-band top lies 0.37 eV below r²SCAN's, and its conduction-band bottom 0.55 eV above r²SCAN's, whose gap is 2.14 eV with the supercell's settings. Unless it is said below, a deep level stays put while those edges move, so its depth changes by that edge's shift.", "With r²SCAN, VASP also relaxed the states that are stable or nearly so in a larger supercell, of 115 atoms whose images lie 12.2 Å apart, and corrected them likewise. That changed their energies by −0.21 eV at +5, −0.18 eV at +4, −0.17 eV at +3, −0.26 eV at +1, −0.07 eV at 0, −0.07 eV at −1 and −0.20 eV at −3. The results include those changes, while the structures and the relaxation that follows a capture are the first cell's. Any other charge takes the change of the nearest one that was repeated. Counting from the valence-band top, the first cell alone gave (+5/+4) at 1.25 eV; (+4/+3) at 1.34 eV; (+3/−1) at 2.30 eV; (−1/−3) unsettled at 2.73 eV. A still larger cell might move the formation energy by up to as much again, either way.", "The level (+3/−1) takes more than one electron at once (negative U), and there the charge +2 lies 0.44 eV higher with its electron self-trapped (and its self-interaction taken out), +1 lies 0.61 eV higher and 0 lies 0.43 eV higher. The level (−1/−3) is where those two charges cross, but the charge −2 may be stable between them, since its hole might trap itself in so polar a crystal, and no distortion that would trap it was calculated. The charge of −1 may not be stable at all, since the state at a charge of −2 may lie lower.", "At a charge of −3, it has 2 Ti at 2.38 to 2.65 Å, 1 O at 2.53 Å and 4 Pb at 2.60 to 2.87 Å, and one O atom has moved 2.1 Å away from it. At a charge of −1, it has 1 O at 1.67 Å, and one O atom has moved 1.4 Å away from it. At a charge of +3, it has 4 O at 1.70 Å, and one Pb atom has moved 1.1 Å away from it. At a charge of +4, with one unpaired electron and 48% of the atoms' spin on one P and one Pb, it has 4 O at 1.65 Å, and one Pb atom has moved 1.1 Å away from it. At a charge of +5, it has 4 O at 1.62 Å, and one Pb atom has moved 1.0 Å away from it.", "From its element at 0 K, whatever else that would form, it costs 2.64 eV less.", "At a charge of +4 the defect can capture an electron from the conduction-band bottom, which frees 1.70 eV. The atoms then move, by 2.6 amu^½ Å in mass-weighted distance, and give 0.88 eV to phonons, so the emission peaks at 0.82 eV. Of that relaxation, 0.24 eV is the correction for the cell's size, mostly for the ions' polarisation beyond it. The motion and its forces are only those within the cell. The two states' parabolas cross 0.19 eV up, which is the classical barrier to capture without light. Any error in HSE06's gap passes into these energies. With the atoms held, the captured electron's level lies near its band as the supercell's own run has that, which needn't be at the edge from which these energies count. So it may be mixed with that band's states, which would weaken the forces, and the phonons' energy, the Huang–Rhys factor and any emission's width aren't settled. In our tests of an earlier version of this method in GaN, emission peaks were 0.15 to 0.9 eV too low, or 4 to 26% of its gap.", "At a charge of +5 the correction for the cell's size is 2.3 eV. It takes the charge as a point, and hasn't been tested here at so high a charge, so what rests on that state is less sure than usual.", "These further numbers aren't settled. With a calculated band mass of 0.55 free-electron masses, a hydrogen-like model would bind the hole at a charge of −2 by roughly 0.052 eV.", "With the Fermi level at the valence-band top, the formation energy is 2.26 eV at a charge of +2. By these runs that charge is never stable.", "O₂ is taken as no richer than at 1000 K and 1 bar, and all else is at 0 K. With the Fermi level less than 0.63 eV above the valence-band top its energy is below zero, so it would form until it had pushed the Fermi level back.", "The size correction reaches 2.3 eV in the first supercell, so the energy at a charge of +5 and +4 is less sure. The level (−1/−3) lies inside r²SCAN's own conduction band, and would leave the gap if it moved with that edge to HSE06's. The charge +4 is stable by only 0.04 eV, which is within this method's error, so it may not be stable at all. In such a compound of Pb and Ti, HSE06's gap may be too wide as well as too narrow, and the levels' depths err with it. The edges' error also passes into the formation energies of charged states, and of those with a shallow or localised carrier.", "The chemical potentials rest on energies at 0 K in r²SCAN, by our DFT code, of the elements, the host and any competing phases, each relaxed within its symmetry and searched for lower magnetic states in small cells. Those phases were picked from lists of known and predicted crystals by earlier calculations and learned potentials' estimates, so one may have been missed. Unmeasured cells that seem to be only the host with a little of the guest weren't counted."], "on HSE06": ["Our DFT code then relaxed the perfect cell and nine of the defect's structures in HSE06, on the same lattice. The perfect cell's atoms moved by up to 0.04 Å, which gained 0.22 eV, and the defect's structures were given the same moves beforehand. The valence-band top and the gap of 3.12 eV are HSE06's by our DFT code for the crystal's own cell, whose atoms were relaxed likewise, but on a k-mesh and with its symmetry kept. That widened the gap by 0.06 eV.", "At each structure's end our DFT code searched for a lower electronic state, with the net spin free. The atoms were held in that search, so it can miss a state that is lower only once they have moved. For the states that count it found none more than 0.03 eV lower.", "Last, this hybrid relaxed the defect straight from each supplied structure. At −2 and −3 that gave the state that counts, whose gain on relaxing is from there.", "With r²SCAN, VASP also relaxed the states that are stable or nearly so in a larger supercell, of 115 atoms whose images lie 12.2 Å apart, and corrected them likewise. That changed their energies by −0.21 eV at +5, −0.18 eV at +4, −0.17 eV at +3, −0.26 eV at +1, −0.07 eV at 0, −0.07 eV at −1 and −0.20 eV at −3. HSE06 wasn't run in that cell, and its energies at those charges are given the same changes. Any other charge takes the change of the nearest one that was repeated. But the hybrid's state takes −0.14 eV at −2 instead, which is r²SCAN's change for another of its structures or spins.", "As the Fermi level rises through the gap, the defect's charge goes from +5 to +3, then −1, then −3. (+5/+3) lies 1.36 eV above the valence-band top and 1.75 eV below the conduction-band bottom. It takes more than one electron at once, but there the charge +4 lies 0.00 eV higher, so near that a negative U isn't shown. (+3/−1) lies 2.49 eV above the valence-band top and 0.63 eV below the conduction-band bottom. It takes more than one electron at once (negative U), and there the charge +2 lies 0.10 eV higher, +1 lies 0.56 eV higher and 0 lies 0.57 eV higher. (−1/−3) lies 2.78 eV above the valence-band top and 0.34 eV below the conduction-band bottom. It takes more than one electron at once, but there the charge −2 lies 0.08 eV higher, so near that a negative U isn't shown.", "Counting from the valence-band top, the study from r²SCAN's energies, in HSE06's gap of 3.06 eV on r²SCAN's structure, has (+5/+4) at 1.28 eV; (+4/+3) at 1.36 eV; (+3/−1) at 2.33 eV; (−1/−3) unsettled at 2.67 eV.", "At a charge of −3, it has 2 Ti at 2.37 to 2.66 Å, 1 O at 2.54 Å and 4 Pb at 2.60 to 2.86 Å, and one O atom has moved 2.1 Å away from it. At a charge of −1, it has 1 O at 1.65 Å, and one O atom has moved 1.4 Å away from it. At a charge of +3, it has 4 O at 1.69 Å, and one Pb atom has moved 1.1 Å away from it. At a charge of +5, it has 4 O at 1.62 Å, and one Pb atom has moved 1.0 Å away from it.", "At a charge of +1 it can rearrange, but the best such structure that was found misses being stable by 0.56 eV where it comes nearest: it has 3 O at 1.71 to 1.97 Å, and one Pb atom has moved 0.9 Å away from it.", "The defect's own relaxation in HSE06 gained 0.04 eV at +5, 0.04 eV at +4, 0.03 eV at +3, 0.10 eV at +2, 0.10 eV at +1, 0.03 eV at 0, 0.04 eV at −1, 0.13 eV at −2 and 0.05 eV at −3.", "The following capture's numbers are only for information, and aren't settled, since one of its two states isn't counted as stable. At a charge of +5 the defect can capture an electron from the conduction-band bottom, which frees 1.75 eV. Its luminescence isn't settled, since in one parabola the forces would account for under half of the relaxation within the cell (as where a bond forms or breaks, or more rarely where one k-point sets the two states' unlike orientations apart in energy), so these numbers are only for information. The atoms then move, by 5.4 amu^½ Å in mass-weighted distance, and give 1.17 eV to phonons, so the emission peaks at 0.58 eV. Of that relaxation, 0.21 eV is the correction for the cell's size, mostly for the ions' polarisation beyond it. The motion and its forces are only those within the cell. Any error in HSE06's gap passes into these energies. So this capture's relaxation probably includes a step from one well to another, which one pair of parabolas doesn't describe, and no phonon energy, Huang–Rhys factor, barrier or width is given. This capture is at the level (+5/+4), 1.36 eV above the valence-band top and 1.75 eV below the conduction-band bottom. That isn't among the levels above, since the state at a charge of +4 misses being stable by 0.00 eV where it comes nearest. In that state, with one unpaired electron and 52% of the atoms' spin on one P and one Pb, it has 4 O at 1.65 Å, and one Pb atom has moved 1.2 Å away from it.", "At a charge of +5 the correction for the cell's size is 1.0 eV. It takes the charge as a point, and hasn't been tested here at so high a charge, so what rests on that state is less sure than usual.", "In such a compound of Pb and Ti, HSE06's gap may be too wide as well as too narrow, and the levels' depths err with it."], "on DD-RSH-CAM": ["Our DFT code then relaxed the perfect cell and nine of the defect's structures in DD-RSH-CAM, on the same lattice. The perfect cell's atoms moved by up to 0.05 Å, which gained 0.43 eV, and the defect's structures were given the same moves beforehand. The valence-band top and the gap of 3.86 eV are DD-RSH-CAM's by our DFT code for the crystal's own cell, whose atoms were relaxed likewise, but on a k-mesh and with its symmetry kept. That widened the gap by 0.10 eV. DD-RSH-CAM's share of exact exchange falls from 100% at short range to 17% at long range, which is the inverse of the crystal's electronic permittivity, and is half way between at 0.3 Å. Where a band edge is made of d levels whose shell isn't full, DD-RSH-CAM's gap can be far too wide: by 1 to 3 eV in the monoxides from MnO to NiO (Liu et al., 2020, J. Phys.: Condens. Matter 32, 015502). In our tests it is 0.7 eV too wide in TiO₂, whose shell is empty, and in LiCoO₂, whose cobalt has no moment, it is 6.5 eV where HSE06 gives 4.2.", "At each structure's end our DFT code searched for a lower electronic state, with the net spin free. The atoms were held in that search, so it can miss a state that is lower only once they have moved. For the states that count it found none more than 0.03 eV lower.", "Last, this hybrid relaxed the defect straight from each supplied structure. At −2 and −3 that gave the state that counts, whose gain on relaxing is from there.", "With r²SCAN, VASP also relaxed the states that are stable or nearly so in a larger supercell, of 115 atoms whose images lie 12.2 Å apart, and corrected them likewise. That changed their energies by −0.21 eV at +5, −0.18 eV at +4, −0.17 eV at +3, −0.26 eV at +1, −0.07 eV at 0, −0.07 eV at −1 and −0.20 eV at −3. DD-RSH-CAM wasn't run in that cell, and its energies at those charges are given the same changes. Any other charge takes the change of the nearest one that was repeated. But the hybrid's state takes −0.14 eV at −2 instead, which is r²SCAN's change for another of its structures or spins.", "As the Fermi level rises through the gap, the defect's charge goes from +5 to +3, then +2, then −1, then −2, then −3. (+5/+3) lies 1.69 eV above the valence-band top and 2.17 eV below the conduction-band bottom. It takes more than one electron at once, but there the charge +4 lies 0.03 eV higher, so near that a negative U isn't shown. (+3/+2) lies 2.63 eV above the valence-band top and 1.23 eV below the conduction-band bottom. (+2/−1) lies 2.85 eV above the valence-band top and 1.01 eV below the conduction-band bottom. It takes more than one electron at once (negative U), and there the charge +1 lies 0.68 eV higher and 0 lies 0.61 eV higher. (−1/−2) lies 2.94 eV above the valence-band top and 0.92 eV below the conduction-band bottom. (−2/−3) lies 3.21 eV above the valence-band top and 0.65 eV below the conduction-band bottom.", "Counting from the valence-band top, the study from r²SCAN's energies, in HSE06's gap of 3.1 eV, has (+5/+4) at 1.28 eV; (+4/+3) at 1.36 eV; (+3/−1) at 2.33 eV; (−1/−3) unsettled at 2.67 eV. That puts (+5/+4) 1.78 eV, (+4/+3) 1.70 eV and (+3/−1) 0.73 eV below HSE06's conduction-band bottom.", "At a charge of −3, it has 2 Ti at 2.37 to 2.67 Å, 1 O at 2.53 Å and 4 Pb at 2.63 to 2.83 Å, and one O atom has moved 2.1 Å away from it. At a charge of −2, with one unpaired electron and 82% of the atoms' spin on one Ti, it has 1 O at 1.63 Å, and one O atom has moved 1.3 Å away from it. At a charge of −1, it has 1 O at 1.63 Å, and one O atom has moved 1.3 Å away from it. At a charge of +2, with one unpaired electron and 83% of the atoms' spin on one Ti, it has 4 O at 1.68 Å, and one Pb atom has moved 1.1 Å away from it. At a charge of +3, it has 4 O at 1.68 Å, and one Pb atom has moved 1.1 Å away from it.", "At a charge of +1 it can rearrange, but the best such structure that was found misses being stable by 0.68 eV where it comes nearest: it has 2 O at 1.67 Å, and one Pb atom has moved 0.8 Å away from it.", "The defect's own relaxation in DD-RSH-CAM gained 0.11 eV at +5, 0.07 eV at +4, 0.08 eV at +3, 0.22 eV at +2, 0.27 eV at +1, 0.07 eV at 0, 0.09 eV at −1, 0.60 eV at −2 and 0.09 eV at −3.", "The following capture's numbers are only for information, and aren't settled, since one of its two states isn't counted as stable. At a charge of +5 the defect can capture an electron from the conduction-band bottom, which frees 2.14 eV. Its luminescence isn't settled, since in one parabola the forces would account for under half of the relaxation within the cell (as where a bond forms or breaks, or more rarely where one k-point sets the two states' unlike orientations apart in energy), so these numbers are only for information. The atoms then move, by 5.0 amu^½ Å in mass-weighted distance, and give 1.25 eV to phonons, so the emission peaks at 0.89 eV. Of that relaxation, 0.18 eV is the correction for the cell's size, mostly for the ions' polarisation beyond it. The motion and its forces are only those within the cell. Any error in DD-RSH-CAM's gap passes into these energies. So this capture's relaxation probably includes a step from one well to another, which one pair of parabolas doesn't describe, and no phonon energy, Huang–Rhys factor, barrier or width is given. This capture is at the level (+5/+4), 1.72 eV above the valence-band top and 2.14 eV below the conduction-band bottom. That isn't among the levels above, since the state at a charge of +4 misses being stable by 0.03 eV where it comes nearest. In that state, with one unpaired electron and 53% of the atoms' spin on one P and one Pb, it has 4 O at 1.64 Å, and one Pb atom has moved 1.1 Å away from it.", "At a charge of +5 the correction for the cell's size is 1.0 eV. It takes the charge as a point, and hasn't been tested here at so high a charge, so what rests on that state is less sure than usual."]}, "run_times": ["HSE06 single point, with a search for lower states, in our DFT code, 2 runs (60 to 61 atoms): 396 to 871 s each on 8 vCPUs (AMD EPYC, Intel Xeon).", "HSE06 relaxation, with a search for lower states, in our DFT code, 9 runs (60 to 61 atoms): 192 to 1,933 s each on 8 vCPUs (AMD EPYC, Intel Xeon).", "HSE06 band edges of the host in our DFT code (5 atoms): 8 s on 16 vCPUs (AMD EPYC).", "HSE06 relaxation of the host's own cell in our DFT code (5 atoms): 46 s on 8 vCPUs (Intel Xeon).", "HSE06 band edges of the host in our DFT code (5 atoms): 23 s on 8 vCPUs (Intel Xeon).", "DD-RSH-CAM single point, with a search for lower states, in our DFT code, 2 runs (60 to 61 atoms): 433 to 582 s each on 8 vCPUs (AMD EPYC, Intel Xeon).", "DD-RSH-CAM relaxation, with a search for lower states, in our DFT code, 9 runs (60 to 61 atoms): 430 to 3,210 s each on 8 vCPUs (AMD EPYC, Intel Xeon).", "DD-RSH-CAM band edges of the host in our DFT code (5 atoms): 13 s on 16 vCPUs (AMD EPYC).", "DD-RSH-CAM relaxation of the host's own cell in our DFT code (5 atoms): 74 s on 8 vCPUs (Intel Xeon).", "DD-RSH-CAM band edges of the host in our DFT code (5 atoms): 29 s on 8 vCPUs (AMD EPYC).", "HSE06 relaxation, with a search for lower states, in our DFT code, 2 runs (61 atoms): 18 to 33 s each on one H100.", "DD-RSH-CAM relaxation, with a search for lower states, in our DFT code, 2 runs (61 atoms): 28 to 58 s each on one H100.", "HSE06 single point of a reference in our DFT code (4 atoms): 20 s on 8 vCPUs (AMD EPYC).", "r²SCAN single point, with a search for lower states, in our DFT code, 6 runs (60 to 61 atoms): 51 to 190 s each on 8 vCPUs (AMD EPYC, AMD EPYC 9755, Intel Xeon).", "r²SCAN single point of a reference in our DFT code (4 atoms): 3 s on 8 vCPUs (AMD EPYC).", "G₀W₀ of the host in our DFT code (5 atoms): 7 s on 16 vCPUs (AMD EPYC).", "G₀W₀ of a doped supercell in our DFT code, 2 runs (61 atoms): 152 to 448 s each on 16 vCPUs (Intel Xeon)."]}